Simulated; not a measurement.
{"formula": "K10O3I4", "space_group": "I4/mmm", "property": "orbital make-up of the electronic states", "method": {"name": "r²SCAN+rVV10, with Löwdin's projections of the states", "program": "our DFT code", "known_error": "In our tests on 61 crystals, our DFT code and VASP agreed within 0.05 eV on a centre and 1 point on a share nine times in ten, but another choice of orbitals often changes a share by 10 to 60% of itself, and typically moves a centre by 0.1 eV, or by 0.3 for an early metal's d and 0.7 for a metal's p."}, "notes": ["Our DFT code projects the states on free atoms' orbitals, made orthogonal by Löwdin's method, and our own script averages over energy, so counts and shares are approximate.", "A shell's centre is the mean energy of the middle 80% of its filled states, over all its element's atoms, and its marks are the means around their 10% and 90% points. Its count includes its share of the bonds, so a formally empty shell has one too.", "What a shell has below the lowest energy that is counted, as in the 2s bands of N, O and F, is left out, so its count can be short.", "Energies are from the valence-band top, and states are counted down to −12 eV, or −17 for K 3p. A shell may have gaps between its marks, so its centre is a mean and needn't be a level. Weight in a distant band can pull a mark far out, and the centre too.", "The shares of the highest filled and the lowest empty state are means over any states that are degenerate with them. Those within 0.3 eV can differ, since a flatter band nearby can outweigh that state.", "These states are calculated without spin–orbit coupling, which would split I 5p.", "The remaining notes are on the crystal's structure and ground state.", "The gap in r²SCAN+rVV10 is typically 20 to 30% too narrow, by our tests."], "caution": "Some of these results are doubtful; see the notes after them.", "structure": {"cell": {"a": 5.239, "c": 38.269}, "sites": [["K", "4c", 0, 0.5, 0], ["K", "4e", 0, 0, 0.0687], ["K", "4e", 0, 0, 0.2042], ["K", "8g", 0, 0.5, 0.1369], ["O", "2a", 0, 0, 0], ["O", "4e", 0, 0, 0.1377], ["I", "4e", 0, 0, 0.297], ["I", "4e", 0, 0, 0.4318]], "relaxed_in": "r²SCAN+rVV10", "starting_structure": "a calculated one from the Alexandria database"}, "values": {"filled_shells": {"K 3p": {"electrons_per_atom": 6.0, "centre_eV": -14.1, "lower_mark_eV": -14.6, "upper_mark_eV": -13.5}, "O 2p": {"electrons_per_atom": 5.4, "centre_eV": -0.46, "lower_mark_eV": -0.8, "upper_mark_eV": -0.1}, "I 5p": {"electrons_per_atom": 5.7, "centre_eV": -3.72, "lower_mark_eV": -4.1, "upper_mark_eV": -3.4}}, "shares_within_0.3_eV_of_the_valence_band_top_percent": {"O 2p": 92, "the rest": 7}, "shares_within_0.3_eV_of_the_conduction_band_bottom_percent": {"I 5p": 2, "O 2p": 1, "the rest": 97}, "shares_of_the_highest_filled_state_percent": {"O 2p": 95, "the rest": 5}, "shares_of_the_lowest_empty_state_percent": {"the rest": 100}}, "ground_state": {"method": "r²SCAN+rVV10", "program": "our DFT code", "energy_above_hull_meV_per_atom": 0, "magnetic_order": "none"}, "notes_on_the_results": {"notes": ["The highest energy at which K 3p holds most of the states is −13.01 eV, and the next band begins 8.75 eV above that.", "The rest of the states lies in shells that aren't named, such as most elements' outer s, or in no orbital, as between the atoms. At the conduction-band bottom it is so large that the named shells are a poor description. Most metals' empty p shells aren't projected on, so their neighbours' counts and shares take in part of that weight."]}, "run_times": {"this_property": ["Our DFT code, r²SCAN+rVV10 single point with density of states (17 atoms, 5×5×5 k-mesh, 11×11×11 k-mesh for the density of states): 38 s on 16 vCPUs (AMD EPYC)."]}}